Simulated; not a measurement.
{"formula": "LaNi2Cu9", "space_group": "I4_1/amd", "property": "electric field gradients and quadrupole couplings", "method": {"name": "r²SCAN", "program": "our DFT code", "known_error": "In our tests on 74 crystals, 83 quadrupole couplings of various elements lay typically 10% from the measured ones, and within 25% four times in five, though small ones can be far off."}, "notes": ["The gradients are for atoms at rest. Vzz is the tensor's principal value of largest size. A coupling is the size of eQVzz/h, for the isotope's tabulated quadrupole moment Q (Stone, IAEA, INDC(NDS)-0833, 2021). A site's number counts its element's sites in the structure's order.", "The gradient at Ni is less sure than the known error says. In our repeats of gradients over 0.3 × 10²¹ V/m² that passed our other checks, our DFT code's and VASP's sizes differed by over a quarter at 17 of 48 sites of Ni and 12 of 44 of Ir, against 4% of all others."], "caution": "Some of these results are doubtful; see the notes after them.", "structure": {"origin_choice": 2, "cell": {"a": 9.97, "c": 6.451}, "sites": [["La", "4a", 0, 0.75, 0.125], ["Ni", "8d", 0, 0, 0.5], ["Cu", "4b", 0, 0.25, 0.375], ["Cu", "32i", 0.1244, 0.0446, 0.1886]], "relaxed_in": "r²SCAN", "starting_structure": "a calculated one from the Alexandria database"}, "values": {"sites": {"La": {"Vzz_1e21_V_per_m2": 3.79, "asymmetry": 0.0, "isotope": "139La", "quadrupole_coupling_size_MHz": 18.9, "highest_NQR_line_MHz": 4.04}, "Ni": {"Vzz_1e21_V_per_m2": 1.96, "asymmetry": 0.79, "isotope": "61Ni", "quadrupole_coupling_size_MHz": 7.67, "highest_NQR_line_MHz": 4.21}, "Cu1": {"Vzz_1e21_V_per_m2": 3.9, "asymmetry": 0.0, "Vzz_axis": "along c", "isotope": "63Cu", "quadrupole_coupling_size_MHz": 20.7, "highest_NQR_line_MHz": 10.4}, "Cu2": {"Vzz_1e21_V_per_m2": 1.89, "asymmetry": 0.93, "Vzz_axis": "towards a neighbouring Cu", "isotope": "63Cu", "quadrupole_coupling_size_MHz": 10.1, "highest_NQR_line_MHz": 5.71}}}, "ground_state": {"method": "r²SCAN", "program": "our DFT code", "energy_above_hull_meV_per_atom": 49, "magnetic_order": "none"}, "notes_on_the_results": {"notes": ["By Löwdin's projections, Cu1's d orbitals hold 9.76 electrons, and dxy + dx²−y² − (dxz + dyz)/2 − dz² is −0.01, with z along the axis of Vzz; Cu2's d orbitals hold 9.76 electrons, and dxy + dx²−y² − (dxz + dyz)/2 − dz² is +0.01, with z along the axis of Vzz. These counts move charge from anions to cations, so they compare only between sites with like neighbours, and to about 0.03 electron. A positive imbalance makes Vzz more positive, but uneven p orbitals, which aren't counted, often outweigh it.", "At La and Ni, a coarser mesh of k-points may change the gradient by up to a quarter, or by 0.04 × 10²¹ V/m² where it is small.", "Where the asymmetry is near 1, Vzz's sign and axis say little."]}, "run_times": {"this_property": ["Our DFT code, r²SCAN single point with electric field gradients, 2 runs (24 atoms): 43 s (320 k-points) and 57 s (640 k-points) on 16 vCPUs (Intel Xeon).", "Our DFT code, r²SCAN single point (24 atoms, 320 k-points): 75 s on 16 vCPUs (Intel Xeon).", "Together these used 47 vCPU-minutes."]}}